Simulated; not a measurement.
{"formula": "BaSr7CoFe7O24", "space_group": "R3m", "property": "electric field gradients and quadrupole couplings", "method": {"name": "r²SCAN+U (U = 2.3 eV on Co and 2.5 eV on Fe)", "program": "dft", "known_error": "In our tests on 74 crystals, none a known magnet or with a U, 83 quadrupole couplings lay typically 10% from the measured ones, but small ones can be far off, and in four salts with nearly degenerate d orbitals Fe's Mössbauer splittings were mostly 1.6 to 3 times too large."}, "notes": ["The gradients are for atoms at rest. Vzz is the tensor's principal value of largest size. A coupling is the size of eQVzz/h, for the isotope's tabulated quadrupole moment Q (Stone, IAEA, INDC(NDS)-0833, 2021). A site's number counts its element's sites in the structure's order.", "The gradients are those of the magnetic state, whose order, uneven filling of the orbitals or slight distortion can give a site a gradient or an asymmetry that the structure's symmetry forbids. Where it makes a site's atoms differ, the largest is given. An NQR line leaves out the hyperfine field of that order, which would split it.", "The remaining notes are on the crystal's structure and ground state.", "r²SCAN+U can choose the wrong magnetic order, or give one to a crystal that really has none."], "caution": "The crystal's structure or ground state is in some doubt; see the notes after the results.", "structure": {"cell": {"a": 10.928, "c": 13.354}, "sites": [["Ba", "3a", 0, 0, -0.0012], ["Sr", "3a", 0, 0, 0.5008], ["Sr", "9b", 0.1669, 0.8331, 0.3334], ["Sr", "9b", 0.1665, 0.8335, 0.8329], ["Co", "3a", 0, 0, 0.7489], ["Fe", "3a", 0, 0, 0.251], ["Fe", "9b", 0.1658, 0.8342, 0.5828], ["Fe", "9b", 0.1675, 0.8325, 0.0836], ["O", "9b", 0.0838, 0.9162, 0.6659], ["O", "9b", 0.0846, 0.9154, 0.169], ["O", "9b", 0.2504, 0.7496, 1.0006], ["O", "9b", 0.2475, 0.7525, 0.4973], ["O", "18c", -0.0004, 0.2485, 0.5], ["O", "18c", 0.0793, 0.413, 0.6665]], "relaxed_in": "r²SCAN+U (U = 2.3 eV on Co and 2.5 eV on Fe)", "starting_structure": "a calculated one from the Materials Project"}, "values": {"sites": {"Ba": {"Vzz_1e21_V_per_m2": -0.12, "asymmetry": 0.0, "isotope": "137Ba", "quadrupole_coupling_size_MHz": 0.704, "highest_NQR_line_MHz": 0.352}, "Sr1": {"Vzz_1e21_V_per_m2": -0.06, "asymmetry": 0.0, "isotope": "87Sr", "quadrupole_coupling_size_MHz": 0.477, "highest_NQR_line_MHz": 0.08}, "Sr2": {"Vzz_1e21_V_per_m2": 1.12, "asymmetry": 0.33, "isotope": "87Sr", "quadrupole_coupling_size_MHz": 8.25, "highest_NQR_line_MHz": 1.36}, "Sr3": {"Vzz_1e21_V_per_m2": 0.58, "asymmetry": 0.61, "isotope": "87Sr", "quadrupole_coupling_size_MHz": 4.26, "highest_NQR_line_MHz": 0.687}, "Co": {"Vzz_1e21_V_per_m2": -19.1, "asymmetry": 0.0, "Vzz_axis": "along c", "isotope": "59Co", "quadrupole_coupling_size_MHz": 194, "highest_NQR_line_MHz": 41.6}, "Fe1": {"Vzz_1e21_V_per_m2": 0.14, "asymmetry": 0.0}, "Fe2": {"Vzz_1e21_V_per_m2": -0.6, "asymmetry": 0.0}, "Fe3": {"Vzz_1e21_V_per_m2": null}, "O1": {"Vzz_1e21_V_per_m2": 13.1, "asymmetry": 0.11, "isotope": "17O", "quadrupole_coupling_size_MHz": 8.11, "highest_NQR_line_MHz": 2.43}, "O2": {"Vzz_1e21_V_per_m2": 12.8, "asymmetry": 0.04, "isotope": "17O", "quadrupole_coupling_size_MHz": 7.95, "highest_NQR_line_MHz": 2.38}, "O3": {"Vzz_1e21_V_per_m2": 13.1, "asymmetry": 0.01, "isotope": "17O", "quadrupole_coupling_size_MHz": 8.13, "highest_NQR_line_MHz": 2.44}, "O4": {"Vzz_1e21_V_per_m2": 12.9, "asymmetry": 0.16, "isotope": "17O", "quadrupole_coupling_size_MHz": 7.97, "highest_NQR_line_MHz": 2.38}, "O5": {"Vzz_1e21_V_per_m2": 13.3, "asymmetry": 0.01, "isotope": "17O", "quadrupole_coupling_size_MHz": 8.21, "highest_NQR_line_MHz": 2.46}, "O6": {"Vzz_1e21_V_per_m2": 13.0, "asymmetry": 0.04, "isotope": "17O", "quadrupole_coupling_size_MHz": 8.02, "highest_NQR_line_MHz": 2.41}}}, "ground_state": {"method": "r²SCAN+U", "program": "dft", "energy_above_hull_meV_per_atom": 23, "magnetic_order": "ferromagnetic"}, "notes_on_the_results": {"notes": ["In 10²¹ V/m², Vzz comes out as +0.19 (asymmetry 0.41) at Fe3. That isn't given as a value, since it changes much with the k-points.", "By Löwdin's projections, Co's d orbitals hold 6.89 electrons, and dxy + dx²−y² − (dxz + dyz)/2 − dz² is −0.60, with z along the axis of Vzz. These counts move charge from anions to cations, so they compare only between sites with like neighbours, and to about 0.03 electron. A positive imbalance makes Vzz more positive, but uneven p orbitals, which aren't counted, often outweigh it.", "At Ba, Sr1, Sr2, Sr3, Fe1, Fe2, O1, O2, O3, O4, O5 and O6, a coarser mesh of k-points may change the gradient by up to a quarter, or by 0.04 × 10²¹ V/m² where it is small.", "The remaining notes are on the crystal's structure and ground state.", "The search of magnetic orders also led to another form, with space group Cm and 11.54 Å³ per atom, which is 3 meV per atom lower.", "The Co and Fe ions lie on a symmetry axis and, by a rough count from the net moment, may have their d level partly filled, and no run started from a Jahn–Teller distortion that alternates from ion to ion. So r²SCAN+U could have missed a gap that needs such a distortion, or an order of the orbitals or charges.", "The electrons with a U may settle in several states, and this is the lowest that a search found in this cell.", "The crystal comes out as a metal with its U, which suits insulators: a U favours moments, and an order of charges or orbitals that would open a gap can be missed."]}, "run_times": {"this_property": ["r²SCAN+U single point with electric field gradients, 2 runs (40 atoms, spin-polarised): 54 s (108 k-points) and 6.8 min (256 k-points) on 16 vCPUs.", "r²SCAN+U single point (40 atoms, 256 k-points, spin-polarised): 3.8 min on 16 vCPUs (Intel Xeon).", "Together these used 3.1 vCPU-hours."]}}